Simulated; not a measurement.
{"formula": "Sr3Fe2NbO9", "space_group": "P-3m1", "property": "magnetocrystalline anisotropy and orbital moments", "method": {"name": "r²SCAN with spin–orbit coupling, by second variation with a local stand-in for r²SCAN's exchange–correlation kernel in the spins' response", "program": "dft", "known_error": "On 20 ferromagnetic metals in our tests, given their measured structures and orders, it had the measured easy direction for 15 and the anisotropy constant within a factor of two for 10, but another order can reverse its sign."}, "notes": ["These values belong to the calculated collinear order, which may well not be the real one, and another order would have others.", "The finest k-mesh has 2,304 points, with 107 empty bands and a smearing of 0.1 eV.", "An element's sites are numbered as they come in the structure.", "The remaining notes are on the crystal's structure and ground state.", "r²SCAN+U can choose the wrong magnetic order, or give one to a crystal that really has none."], "caution": "The crystal's structure or ground state is in some doubt; see the notes after the results.", "structure": {"cell": {"a": 5.559, "c": 6.838}, "sites": [["Sr", "1a", 0, 0, 0], ["Sr", "2d", "1/3", "2/3", 0.3216], ["Fe", "2d", "1/3", "2/3", 0.8391], ["Nb", "1b", 0, 0, 0.5], ["O", "3e", 0.5, 0, 0], ["O", "6i", 0.1668, 0.8332, 0.667]], "relaxed_in": "r²SCAN+U (U = 2.5 eV on Fe)", "starting_structure": "a calculated one from the Alexandria database"}, "values": {"anisotropy_constant_MJ_per_m3": null}, "ground_state": {"method": "r²SCAN+U", "program": "dft", "energy_above_hull_meV_per_atom": 13, "magnetic_order": "ferromagnetic", "kind_of_order_is_decided_in_this_method": false}, "notes_on_the_results": {"notes": ["None of the figures below is given as a value, since it is an oxide or a halide that comes out as a metal, which is often false and then spoils the anisotropy.", "Spin–orbit coupling is added to the collinear state by second variation. In r²SCAN the spin moments within atomic spheres are Fe 3.59, Nb 0.03, O1 0.15, O2 0.09 μB. This calculation leaves out the U, so its moments and gap differ from the ground state's. The net spin moment gives μ₀M = 0.57 T.", "The easy axis comes out as c. Spins at right angles to it, along a, cost 0.0024 meV per magnetic atom more, so K = 0.0042 MJ/m³, to within about 0.0029 from the k-points and their smearing.", "Orbital moments within atomic spheres, in second variation, with the spins along c and then along a, and positive where parallel to the atom's spin: Fe 0.012 and 0.012 μB.", "The remaining notes are on the crystal's structure and ground state.", "The magnetic order is undecided, since the lowest states are too close to rank with confidence.", "The Fe ions lie on a symmetry axis and, by a rough count from the net moment, may have their d level partly filled, and no run started from a Jahn–Teller distortion that alternates from ion to ion. So r²SCAN+U could have missed a gap that needs such a distortion, or an order of the orbitals or charges.", "The crystal comes out as a metal with its U, which suits insulators: a U favours moments, and an order of charges or orbitals that would open a gap can be missed."]}, "run_times": {"this_property": ["r²SCAN single point with force-theorem magnetic anisotropy, 2 runs (15 atoms, 288 k-points, spin-polarised): 37 s and 99 s (2,304-point k-mesh for the non-self-consistent bands) on 16 vCPUs (AMD EPYC).", "pymatgen, Ewald sums of magnetic dipoles: 1 s on 4 vCPUs (AMD EPYC).", "Together these used 36 vCPU-minutes."]}}